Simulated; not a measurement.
{"material": "R-3m PdCoO₂(01-12) on P6₃/mmc Ti₂AlN(10-10)", "family": "joints between two conductors", "design": {"substrate": "Ti2AlN", "film": "PdCoO2", "fit": 1}, "method": "One abrupt interface between two stoichiometric slabs in vacuum, at 0 K, with the film strained to the substrate. Indices are on the axes of each space group's standard setting. Each crystal was relaxed beforehand in r²SCAN+rVV10 in VASP. The learned potential PET-MAD ranked its faces and endings, and with D3 chose the arrangement, and but for magnetic metals and some other magnets set the film's thinning and inner displacements and each slab's far face, which DFT holds as they are. r²SCAN+rVV10 in our DFT code (PAW, 480 eV, dipole correction) relaxed up to 6 Å on each side of the interface, and the same atoms of each slab alone, for up to three pairs of endings. The values are those of the pair with the highest work of separation less the cost of its two cuts, which is the potential's less what the bare slabs gain in DFT.", "check_against_measurements": {"summary": "The works were compared with published values for 30 pairs. The 6 pairs of solid elements, whose values rest on estimated surface energies, were 0.27 J/m² off (root mean square), but the 24 of a metal on a carbide, nitride or boride, mostly measured as liquid drops and then raised by 28% (the median by which the solid metals' calculated surface energies exceed their liquids' measured surface tensions), were 1.3 J/m² too high on average, and their differences hardly beat predicting none (1.15 against 1.26 J/m²). The work functions of 41 faces, nearly all of elements, were 0.31 eV off, and 0.11 eV too low on average. Works between other compounds, and the distance, are unchecked. About a fifth of the library was added after this comparison: most of its magnets, ordered alloys and semimetals, every crystal of over 24 atoms, and those with Pr, Nd or a noble gas.", "properties": {"work of separation": {"bar": "missed, with an error in a change of 1.18 J/m², against a bar of 0.45 and 1.44 for predicting no change", "least_change_taken_as_resolved": "1.45 J/m²"}, "contact potential": {"bar": "missed, with an error in a change of 0.41 eV, against a bar of 0.30 and 0.82 for predicting no change", "least_change_taken_as_resolved": "0.45 eV"}}}, "warnings": ["Nothing tests how far the two crystals would react in time, or whether this interface could be grown. Other faces, endings or oxygen contents can give very different values."], "substrate": {"formula": "Ti2AlN", "space_group": "P6_3/mmc", "lattice_lengths_A": [2.975, 2.975, 13.605], "face": "(10-10)", "cells_in_the_ending": 1, "outer_planes_before_relaxing": "Al, Ti₂ at 0.9 Å, N₂ at 1.7 Å, Ti₂Al at 2.6 Å", "on_the_relaxed_bare_face": "each element's outermost atom lies at a depth of 0.0 Å for Al, 0.8 Å for Ti and 1.4 Å for N", "bare_work_function_eV": 4.05}, "film": {"formula": "PdCoO2", "space_group": "R-3m", "lattice_lengths_A": [2.817, 2.817, 17.74], "face": "(01-12)", "cells_in_the_ending": 1, "outer_planes_before_relaxing": "O, PdCo at 0.5 Å, O at 1.1 Å, O at 2.4 Å", "on_the_relaxed_bare_face": "each element's outermost atom lies at a depth of 0.0 Å for O, 0.6 Å for Co and 0.6 Å for Pd", "note": "The lattice lengths are the unstrained crystal's, and the bare levels the strained film's.", "bare_work_function_eV": 5.14}, "fit": "5 cells of PdCoO₂(01-12) on 2 of Ti₂AlN(10-10), with [01-1-1] along [1-210], in 81.0 Å² and 180 atoms; the film is strained by −3.0% and −3.4% in the plane and +3.0% along its normal", "values": {"work_of_separation_J_per_m2": 2.18, "shortest_distance_across_A": 1.95, "contact_potential_eV": 1.09}, "standard_errors": {}, "definitions": {"work_of_separation_J_per_m2": "The energy to part the interface into two relaxed slabs, with the film still strained.", "shortest_distance_across_A": "The shortest distance between an atom of the substrate and one of the film.", "contact_potential_eV": "The film's work function less the substrate's, on the bare faces that join."}, "search": ["the learned potential PET-MAD, with D3's dispersion, relaxed 32 placings, and has a work of separation of 2.50 J/m² for this one", "Ti₂AlN ends, before relaxing and in one cell of its face, in Al, Ti₂ at 0.9 Å, N₂ at 1.7 Å, Ti₂Al at 2.6 Å", "PdCoO₂ ends, before relaxing and in one cell of its face, in O, PdCo at 0.5 Å, O at 1.1 Å, O at 2.4 Å"], "other_endings": [], "bonding": "shortest distance across 1.95 Å (O–Ti, the film's atom first); contacts within 1.17 times their covalent radii and 0.7 Å of both atoms' shortest: O–Ti 4.9 per nm² at 1.95–2.00 Å, Co–Al 1.2 per nm² at 2.38 Å, Co–Ti 4.9 per nm² at 2.45–2.66 Å, Pd–Al 2.5 per nm² at 2.55 Å, Pd–Ti 4.9 per nm² at 2.84–2.96 Å", "structure": {"cell_A": [[5.95, 0.0, 0.0], [0.0, 13.605, 0.0], [0.0, 0.0, 38.4]], "symbols": "Al Ti Ti N N Ti Ti Al Ti Ti Al N N Ti Ti Al Ti Ti Al N N Ti Ti Al Ti Ti Al N N Ti Ti Al Ti Ti Al N N Ti Ti Al Al Ti Ti N N Ti Ti Al Ti Ti Al N N Ti Ti Al Ti Ti Al N N Ti Ti Al Ti Ti Al N N Ti Ti Al Ti Ti Al N N Ti Ti Al O Co Pd O O Co Pd O O Co Pd O O Co Pd O O Co Pd O O Co Pd O O Co Pd O O Co Pd O O Co Pd O O Co Pd O O Co Pd O O Co Pd O O Co Pd O O Co Pd O O Co Pd O O Co Pd O O Co Pd O O Co Pd O O Co Pd O O Co Pd O O Co Pd O O Co Pd O O Co Pd O O Co Pd O O Co Pd O", "substrate_atoms": 80, "positions_from_the_learned_potential_A": [[2.98, 10.2, 6.63], [1.49, 7.94, 7.36], [1.49, 12.46, 7.36], [2.98, 0.05, 7.98], [2.98, 6.75, 7.98], [1.49, 5.66, 8.9], [1.49, 1.14, 8.9], [1.49, 10.2, 9.01], [0.0, 7.96, 9.79], [0.0, 12.45, 9.79], [0.0, 3.4, 9.78], [1.49, 0.02, 10.63], [1.49, 6.79, 10.63], [2.98, 5.64, 11.49], [2.98, 1.16, 11.49], [2.98, 10.2, 11.49], [1.49, 7.97, 12.33], [1.49, 12.44, 12.33], [1.49, 3.4, 12.33], [2.98, 0.0, 13.19], [2.98, 6.8, 13.19], [1.49, 5.62, 14.1], [1.49, 1.18, 14.1], [1.49, 10.2, 14.05], [0.0, 7.96, 14.89], [0.0, 12.45, 14.89], [5.88, 3.4, 14.73], [1.49, 13.58, 15.79], [1.49, 6.83, 15.79], [2.99, 5.65, 16.71], [2.99, 1.14, 16.71], [2.97, 10.2, 16.52], [1.48, 8.02, 17.46], [1.48, 12.39, 17.46], [1.43, 3.4, 16.9], [0.02, 13.42, 18.36], [0.02, 6.97, 18.36], [1.51, 5.96, 19.33], [1.51, 0.84, 19.33], [0.24, 3.39, 19.34], [0.0, 10.2, 6.63], [4.47, 7.94, 7.36], [4.47, 12.46, 7.36], [0.0, 0.05, 7.98], [0.0, 6.75, 7.98], [4.47, 5.66, 8.9], [4.46, 1.14, 8.9], [4.46, 10.2, 9.01], [2.98, 7.96, 9.79], [2.98, 12.45, 9.79], [2.98, 3.4, 9.78], [4.46, 0.02, 10.63], [4.46, 6.79, 10.63], [0.0, 5.64, 11.49], [0.0, 1.16, 11.49], [0.0, 10.2, 11.49], [4.46, 7.97, 12.33], [4.46, 12.44, 12.33], [4.46, 3.4, 12.33], [5.95, 0.0, 13.19], [5.95, 6.8, 13.19], [4.46, 5.66, 14.08], [4.46, 1.14, 14.07], [4.46, 10.2, 14.05], [2.97, 7.96, 14.89], [2.98, 12.45, 14.89], [3.05, 3.4, 14.77], [4.46, 13.57, 15.79], [4.46, 6.84, 15.79], [5.94, 5.7, 16.69], [5.94, 1.1, 16.69], [0.0, 10.2, 16.53], [4.46, 8.03, 17.47], [4.46, 12.37, 17.48], [4.57, 3.4, 17.18], [2.95, 13.42, 18.35], [2.95, 6.98, 18.35], [4.46, 5.98, 19.34], [4.46, 0.82, 19.35], [2.87, 3.4, 19.06], [5.84, 4.76, 31.77], [0.9, 3.4, 31.14], [4.0, 4.76, 31.11], [2.08, 4.76, 30.58], [0.45, 3.4, 29.34], [1.56, 4.76, 28.75], [4.53, 3.4, 28.72], [2.67, 3.4, 28.13], [1.01, 4.76, 26.93], [2.12, 3.4, 26.32], [5.09, 4.76, 26.32], [3.23, 4.76, 25.71], [1.55, 3.4, 24.52], [2.67, 4.76, 23.91], [5.63, 3.4, 23.94], [3.77, 3.4, 23.32], [2.07, 4.77, 22.1], [3.13, 3.4, 21.45], [0.18, 4.77, 21.51], [4.24, 4.74, 20.83], [5.84, 7.48, 31.77], [0.9, 6.12, 31.14], [4.0, 7.48, 31.11], [2.08, 7.48, 30.58], [0.45, 6.12, 29.34], [1.56, 7.48, 28.75], [4.53, 6.12, 28.72], [2.67, 6.12, 28.13], [1.01, 7.48, 26.93], [2.12, 6.12, 26.32], [5.09, 7.48, 26.32], [3.23, 7.48, 25.7], [1.56, 6.13, 24.52], [2.67, 7.49, 23.88], [5.63, 6.12, 23.93], [3.78, 6.12, 23.31], [2.11, 7.51, 22.05], [3.15, 6.12, 21.43], [0.25, 7.48, 21.42], [4.31, 7.44, 20.71], [5.84, 10.2, 31.77], [0.9, 8.84, 31.14], [4.0, 10.2, 31.11], [2.08, 10.2, 30.58], [0.45, 8.84, 29.34], [1.56, 10.2, 28.75], [4.53, 8.84, 28.72], [2.67, 8.84, 28.13], [1.01, 10.2, 26.93], [2.12, 8.84, 26.32], [5.09, 10.2, 26.32], [3.23, 10.2, 25.69], [1.56, 8.85, 24.5], [2.68, 10.2, 23.87], [5.65, 8.84, 23.88], [3.79, 8.83, 23.25], [2.15, 10.2, 22.02], [3.29, 8.85, 21.41], [0.22, 10.2, 21.46], [4.32, 10.2, 20.73], [5.84, 12.92, 31.77], [0.9, 11.56, 31.14], [4.0, 12.92, 31.11], [2.08, 12.92, 30.58], [0.45, 11.56, 29.34], [1.56, 12.92, 28.75], [4.53, 11.56, 28.72], [2.67, 11.56, 28.13], [1.01, 12.92, 26.93], [2.12, 11.56, 26.32], [5.09, 12.92, 26.32], [3.23, 12.92, 25.7], [1.56, 11.55, 24.5], [2.67, 12.92, 23.88], [5.65, 11.56, 23.88], [3.79, 11.57, 23.25], [2.11, 12.89, 22.05], [3.28, 11.55, 21.41], [0.25, 12.93, 21.42], [4.31, 12.97, 20.71], [5.84, 2.03, 31.77], [0.9, 0.67, 31.14], [4.0, 2.04, 31.11], [2.08, 2.03, 30.58], [0.45, 0.68, 29.34], [1.56, 2.04, 28.75], [4.53, 0.68, 28.72], [2.67, 0.68, 28.13], [1.01, 2.04, 26.93], [2.12, 0.68, 26.32], [5.09, 2.04, 26.32], [3.23, 2.04, 25.71], [1.56, 0.66, 24.52], [2.67, 2.03, 23.91], [5.63, 0.67, 23.93], [3.78, 0.68, 23.31], [2.07, 2.03, 22.1], [3.15, 0.67, 21.43], [0.18, 2.03, 21.51], [4.24, 2.06, 20.83]], "relaxed_positions_A": [[2.98, 10.2, 6.63], [1.49, 7.94, 7.36], [1.49, 12.46, 7.36], [2.98, 0.05, 7.98], [2.98, 6.75, 7.98], [1.49, 5.66, 8.9], [1.49, 1.14, 8.9], [1.49, 10.2, 9.01], [0.0, 7.96, 9.79], [0.0, 12.45, 9.79], [0.0, 3.4, 9.78], [1.49, 0.02, 10.63], [1.49, 6.79, 10.63], [2.98, 5.64, 11.49], [2.98, 1.16, 11.49], [2.98, 10.2, 11.49], [1.49, 7.97, 12.33], [1.49, 12.44, 12.33], [1.49, 3.4, 12.33], [2.98, 0.0, 13.19], [2.98, 6.8, 13.19], [1.49, 5.63, 14.09], [1.49, 1.17, 14.09], [1.49, 10.2, 14.05], [0.0, 7.98, 14.88], [0.0, 12.43, 14.88], [5.92, 3.4, 14.74], [1.5, 13.58, 15.79], [1.5, 6.83, 15.79], [2.99, 5.64, 16.69], [2.99, 1.16, 16.69], [2.98, 10.2, 16.54], [1.49, 8.01, 17.46], [1.49, 12.4, 17.45], [1.42, 3.4, 16.99], [0.02, 13.42, 18.36], [0.02, 6.98, 18.36], [1.52, 5.91, 19.3], [1.52, 0.89, 19.3], [0.2, 3.4, 19.39], [0.0, 10.2, 6.63], [4.47, 7.94, 7.36], [4.47, 12.46, 7.36], [0.0, 0.05, 7.98], [0.0, 6.75, 7.98], [4.47, 5.66, 8.9], [4.46, 1.14, 8.9], [4.46, 10.2, 9.01], [2.98, 7.96, 9.79], [2.98, 12.45, 9.79], [2.98, 3.4, 9.78], [4.46, 0.02, 10.63], [4.46, 6.79, 10.63], [0.0, 5.64, 11.49], [0.0, 1.16, 11.49], [0.0, 10.2, 11.49], [4.46, 7.97, 12.33], [4.46, 12.44, 12.33], [4.46, 3.4, 12.33], [5.95, 0.0, 13.19], [5.95, 6.8, 13.19], [4.47, 5.65, 14.08], [4.47, 1.16, 14.08], [4.46, 10.2, 14.04], [2.98, 7.97, 14.89], [2.98, 12.44, 14.89], [3.01, 3.4, 14.79], [4.46, 13.58, 15.78], [4.46, 6.83, 15.78], [5.96, 5.7, 16.67], [5.96, 1.1, 16.67], [0.0, 10.2, 16.53], [4.46, 7.99, 17.45], [4.46, 12.42, 17.45], [4.57, 3.4, 17.15], [2.96, 13.42, 18.35], [2.96, 6.99, 18.35], [4.45, 5.98, 19.36], [4.45, 0.82, 19.36], [2.9, 3.4, 19.07], [5.82, 4.76, 31.77], [0.88, 3.4, 31.14], [3.98, 4.76, 31.11], [2.07, 4.76, 30.58], [0.43, 3.4, 29.34], [1.54, 4.76, 28.75], [4.51, 3.4, 28.72], [2.65, 3.4, 28.13], [0.99, 4.76, 26.93], [2.1, 3.4, 26.32], [5.07, 4.76, 26.32], [3.21, 4.76, 25.72], [1.54, 3.4, 24.52], [2.65, 4.76, 23.91], [5.61, 3.4, 23.95], [3.76, 3.4, 23.34], [2.06, 4.77, 22.11], [3.11, 3.4, 21.45], [0.17, 4.78, 21.53], [4.24, 4.75, 20.85], [5.82, 7.48, 31.77], [0.88, 6.12, 31.14], [3.98, 7.48, 31.11], [2.07, 7.48, 30.58], [0.43, 6.12, 29.34], [1.54, 7.48, 28.75], [4.51, 6.12, 28.72], [2.65, 6.12, 28.13], [0.99, 7.48, 26.93], [2.1, 6.12, 26.32], [5.07, 7.48, 26.32], [3.21, 7.48, 25.71], [1.55, 6.13, 24.52], [2.65, 7.48, 23.89], [5.62, 6.13, 23.96], [3.77, 6.12, 23.33], [2.09, 7.51, 22.06], [3.12, 6.13, 21.41], [0.22, 7.48, 21.44], [4.29, 7.44, 20.72], [5.82, 10.2, 31.77], [0.88, 8.84, 31.14], [3.98, 10.2, 31.11], [2.07, 10.2, 30.58], [0.43, 8.84, 29.34], [1.54, 10.2, 28.75], [4.51, 8.84, 28.72], [2.65, 8.84, 28.13], [0.99, 10.2, 26.93], [2.1, 8.84, 26.32], [5.07, 10.2, 26.32], [3.21, 10.2, 25.7], [1.55, 8.85, 24.5], [2.66, 10.2, 23.88], [5.63, 8.84, 23.87], [3.77, 8.83, 23.26], [2.13, 10.2, 22.04], [3.26, 8.86, 21.44], [0.22, 10.2, 21.43], [4.3, 10.2, 20.78], [5.82, 12.92, 31.77], [0.88, 11.56, 31.14], [3.98, 12.92, 31.11], [2.07, 12.92, 30.58], [0.43, 11.56, 29.34], [1.54, 12.92, 28.75], [4.51, 11.56, 28.72], [2.65, 11.56, 28.13], [0.99, 12.92, 26.93], [2.1, 11.56, 26.32], [5.07, 12.92, 26.32], [3.21, 12.92, 25.71], [1.55, 11.55, 24.5], [2.65, 12.92, 23.89], [5.63, 11.56, 23.87], [3.77, 11.57, 23.26], [2.09, 12.89, 22.06], [3.26, 11.55, 21.44], [0.22, 12.92, 21.44], [4.29, 12.97, 20.72], [5.82, 2.04, 31.77], [0.88, 0.67, 31.14], [3.98, 2.04, 31.11], [2.07, 2.04, 30.58], [0.43, 0.68, 29.34], [1.54, 2.04, 28.75], [4.51, 0.68, 28.72], [2.65, 0.68, 28.13], [0.99, 2.04, 26.93], [2.1, 0.68, 26.32], [5.07, 2.04, 26.32], [3.21, 2.04, 25.72], [1.55, 0.67, 24.52], [2.65, 2.03, 23.91], [5.62, 0.67, 23.96], [3.77, 0.67, 23.33], [2.06, 2.03, 22.11], [3.12, 0.67, 21.41], [0.17, 2.02, 21.53], [4.24, 2.04, 20.86]], "largest_force_eV_per_A": 0.065}, "run_times": ["structure search with the learned potential PET-MAD and D3 (180 atoms): 317 s on 16 vCPUs (AMD EPYC).", "r²SCAN+rVV10 relaxation of a slab in our DFT code, 3 runs (80 to 180 atoms): 74 to 887 s each on 16 vCPUs (AMD EPYC).", "r²SCAN+rVV10 single point of a slab in our DFT code (180 atoms): 296 s on 60 vCPUs (AMD EPYC).", "r²SCAN+rVV10 single point of a slab in our DFT code, 2 runs (80 to 100 atoms): 65 to 185 s each on 16 vCPUs (AMD EPYC)."]}